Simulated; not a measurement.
{"formula": "ScMgInSn", "space_group": "Pmmm", "property": "orbital make-up of the electronic states", "method": {"name": "r²SCAN, with Löwdin's projections of the states", "program": "our DFT code", "known_error": "In our tests on 61 crystals, our DFT code and VASP agreed within 0.05 eV on a centre and 1 point on a share nine times in ten, but another choice of orbitals often changes a share by 10 to 60% of itself, and typically moves a centre by 0.1 eV, or by 0.3 for an early metal's d and 0.7 for a metal's p."}, "notes": ["Our DFT code projects the states on free atoms' orbitals, made orthogonal by Löwdin's method, and our own script averages over energy, so counts and shares are approximate.", "A shell's centre is the mean energy of the middle 80% of its filled states, over all its element's atoms, and its marks are the means around their 10% and 90% points. Its count includes its share of the bonds, so a formally empty shell has one too.", "Energies are from the Fermi level, and states are counted down to −17 eV. A shell may have gaps between its marks, so its centre is a mean and needn't be a level. Weight in a distant band can pull a mark far out, and the centre too.", "Densities of states are of both spins, and are converged to about 5%, except beside narrow peaks and in dips. Those at the Fermi level are averaged over about 0.1 eV, so beside a steep edge they take in its tail.", "The rest of the states lies in shells that aren't named, such as most elements' outer s, or in no orbital, as between the atoms. Most metals' empty p shells aren't projected on, so their neighbours' counts and shares take in part of that weight.", "The d shell of Sc is wide enough to take in part of the neighbours' states, so its weight in the filled states and at the Fermi level can be too high.", "These states are calculated without spin–orbit coupling, which would split In 5p and Sn 5p."], "structure": {"cell": {"a": 4.297, "b": 4.5, "c": 4.583}, "sites": [["Sc", "1a", 0, 0, 0], ["Mg", "1g", 0, 0.5, 0.5], ["In", "1d", 0.5, 0, 0.5], ["Sn", "1f", 0.5, 0.5, 0]], "relaxed_in": "r²SCAN", "starting_structure": "a calculated one from the Alexandria database"}, "values": {"filled_shells": {"Sc 3d": {"electrons_per_atom": 2.1, "centre_eV": -1.81, "lower_mark_eV": -5.2, "upper_mark_eV": -0.3}, "In 5s": {"electrons_per_atom": 1.3, "centre_eV": -5.87, "lower_mark_eV": -9.0, "upper_mark_eV": -1.9}, "In 5p": {"electrons_per_atom": 2.5, "centre_eV": -3.21, "lower_mark_eV": -7.9, "upper_mark_eV": -0.8}, "Sn 5s": {"electrons_per_atom": 1.5, "centre_eV": -7.79, "lower_mark_eV": -9.6, "upper_mark_eV": -3.4}, "Sn 5p": {"electrons_per_atom": 3.2, "centre_eV": -3.19, "lower_mark_eV": -6.4, "upper_mark_eV": -1.2}}, "states_at_the_fermi_level_per_eV_per_atom": 0.45, "mean_states_per_eV_per_atom_in_ranges_from_the_fermi_level": {"−1.5 to 0 eV": 0.38, "−0.3 to 0 eV": 0.46, "0 to 0.3 eV": 0.45, "0 to 1.5 eV": 0.65}, "shares_at_the_fermi_level_percent": {"Sc 3d": 44, "In 5p": 17, "Sn 5p": 14, "In 5s": 5, "Sn 5s": 4, "the rest": 15}, "states_at_the_fermi_level_per_eV_per_atom_of_its_element": {"Sc 3d": 0.79, "In 5s": 0.097, "In 5p": 0.31, "Sn 5s": 0.079, "Sn 5p": 0.25}}, "ground_state": {"method": "r²SCAN", "program": "our DFT code", "energy_above_hull_meV_per_atom": 41, "magnetic_order": "none"}, "notes_on_the_results": {"notes": ["Within 1.5 eV of the Fermi level the density of states, per eV and atom and averaged over about 0.1 eV, is highest (1.28) at the upper end of that range. Within 1.5 eV of the Fermi level it is lowest (0.28) at −0.75 eV."]}, "run_times": {"this_property": ["Our DFT code, r²SCAN single point with density of states (4 atoms, 8×8×8 k-mesh, 3,150-point k-mesh for the density of states): 33 s on 4 vCPUs (AMD EPYC)."]}}